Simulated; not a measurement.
{"formula": "Th2N2Te", "space_group": "I4/mmm", "property": "band gap under pressure", "method": {"name": "r²SCAN, from cells of slightly less and more volume with the shape and atoms relaxed, at 0 K", "program": "dft", "known_error": "In our tests of r²SCAN on nine mostly stiff crystals without moments, the gap's dE/d ln V was on average 1.0 eV from the measured one and its dE/dP 7 meV per GPa, though a soft crystal's error per GPa can be many times that."}, "notes": ["The slopes leave out spin–orbit coupling, which can change them.", "The remaining notes are on the crystal's structure and ground state.", "The gap in r²SCAN is typically 20 to 30% too narrow, by our tests.", "With spin–orbit coupling a gap in r²SCAN is usually too narrow, so it needn't be nearer the real one than the gap without."], "structure": {"cell": {"a": 4.103, "c": 13.177}, "sites": [["Th", "4e", 0, 0, 0.3364], ["N", "4d", 0, 0.5, 0.25], ["Te", "2a", 0, 0, 0]], "relaxed_in": "r²SCAN", "starting_structure": "a measured one from the Crystallography Open Database"}, "values": {"gap_slope_with_pressure_meV_per_GPa": -22.9, "gap_slope_with_log_volume_eV": 1.85, "least_direct_gap_slope_with_log_volume_eV": 1.85, "hydrostatic_bulk_modulus_GPa": 81.0}, "ground_state": {"method": "r²SCAN", "program": "dft", "energy_above_hull_meV_per_atom": 0, "band_gap_eV": 2.04, "band_gap_with_spin_orbit_eV": 1.76, "magnetic_order": "none"}, "notes_on_the_results": {"notes": ["With 2% less and more volume (steps of 0.02 in ln V), and the shape and atoms relaxed, the pressure changes by +1.69 and −1.55 GPa, which is a bulk modulus of 81.0 GPa. Each 1% of volume changes a by 0.23% and c by 0.53%.", "The r²SCAN gap changes by −39 meV when squeezed and by +35 meV when stretched, so dE/d ln V is 1.85 eV and dE/dP is −22.9 meV per GPa.", "The gap stays direct, so the least direct gap has nearly the same slope."]}, "run_times": {"this_property": ["r²SCAN relaxation in a fixed cell, 5 runs (5 atoms, 400 k-points): from 9 s (1 step) to 15 s (3 steps) on 4 vCPUs (AMD EPYC), summing to 62 s.", "r²SCAN single point with band energies, 3 runs (5 atoms, 100 k-points, bands at 39 k-points): 6 s each on 4 vCPUs (AMD EPYC), summing to 18 s.", "Together these used 5.3 vCPU-minutes."]}}